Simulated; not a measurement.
{"formula": "CaCu7O12", "space_group": "Im-3", "property": "magnetic moments under pressure", "method": {"name": "r²SCAN, from cells of slightly less and more volume with the shape and atoms relaxed, at 0 K", "program": "dft", "known_error": "In our tests of r²SCAN on three strongly magnetic metals, the net moment's fall with pressure was within 12% of the measured one in two of them, but three times too small in YFe₂, and in 29 crystals whose d ln m/d ln V was 1 or more, another meta-GGA found no magnetic order in half, and typically differed by a factor of two in the rest."}, "notes": ["The remaining notes are on the crystal's structure and ground state.", "Without a U, r²SCAN can turn an insulating oxide or halide with moments into a metal.", "r²SCAN can give a metal moments that are too large, or that the real one lacks, and can choose the wrong order."], "structure": {"cell": {"a": 7.213}, "sites": [["Ca", "2a", 0, 0, 0], ["Cu", "6b", 0, 0.5, 0.5], ["Cu", "8c", 0.25, 0.25, 0.25], ["O", "24g", 0, 0.1729, 0.3118]], "relaxed_in": "r²SCAN", "starting_structure": "a calculated one from the Alexandria database"}, "values": {"log_moment_slope_with_log_volume": 1.4, "hydrostatic_bulk_modulus_GPa": 197}, "ground_state": {"method": "r²SCAN", "program": "dft", "energy_above_hull_meV_per_atom": 59, "magnetic_order": "antiferromagnetic"}, "notes_on_the_results": {"notes": ["With 2% less and more volume (steps of 0.02 in ln V), and the shape and atoms relaxed, in the same magnetic order, the pressure changes by +4.14 and −3.75 GPa, which is a bulk modulus of 197 GPa.", "The integral of the spin density's size, which is 0.16 μB per atom, changes by −2.74% when squeezed and by +2.87% when stretched, so d ln m/d ln V is 1.40."]}, "run_times": {"this_property": ["r²SCAN relaxation in a fixed cell, 3 runs (40 atoms, 250 k-points, spin-polarised, 3 steps): 45 to 56 s each on 16 vCPUs (AMD EPYC), summing to 2.5 min."]}}